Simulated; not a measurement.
{"formula": "LaAgOS", "space_group": "P4/nmm", "property": "surface energy and band edges", "of": {"face": "(0 0 1)", "termination": "half a plane of Ag, with S at 1.75 Å beneath it as cut"}, "method": {"name": "r²SCAN on a slab, with HSE06 for the band edges that are marked so", "program": "dft", "known_error": "In our tests on ten faces, ionisation energies were on average 0.4 eV off in HSE06 and 0.8 in r²SCAN, and up to 1.1 and 1.7 too low (MgO), and seven faces' affinities 0.3 and 0.4 eV off on average, and up to 0.9 and 1.2; the surface energy is untested."}, "notes": ["The band edges are the crystal's own, and leave out the face's states in the gap.", "The cut leaves half of one plane on each side, and a face that ends in a whole plane can have very different values.", "The cut breaks 24.2 Ag–S (2.68 Å) and 12.1 Ag–Ag (2.88 Å) bonds per nm², for the two new faces together.", "The Ag–Ag pairs were taken for bonds by their distances alone. Here those atoms are at most weakly bonded to each other, so those pairs are better read as contacts.", "The slab is bare and stoichiometric. A learned potential (PET-OMat) chose its cut and starting positions, from which r²SCAN relaxed it, with its middle held. A reconstruction may have been missed.", "The remaining notes are on the crystal's structure and ground state.", "r²SCAN puts Cu's and Ag's filled d levels too high, so such a compound's gap is typically 0.6 to 1.1 eV too narrow, and can close."], "structure": {"origin_choice": 2, "cell": {"a": 4.069, "c": 9.1}, "sites": [["Ag", "2a", 0.75, 0.25, 0], ["La", "2c", 0.25, 0.25, 0.3646], ["O", "2b", 0.75, 0.25, 0.5], ["S", "2c", 0.25, 0.25, 0.8081]], "relaxed_in": "r²SCAN", "starting_structure": "a measured one from the Crystallography Open Database", "slab": {"atoms": 48, "thickness_A": 27.3, "surface_cell": {"a": 5.75, "b": 5.75, "gamma": 90.0}}}, "values": {"surface_energy_J_per_m2": 0.83, "ionisation_energy_eV": 5.35, "electron_affinity_eV": 3.58, "ionisation_energy_hse06_eV": 5.68, "electron_affinity_hse06_eV": 3.31, "gap_at_face_eV": 1.53, "filled_surface_states_above_valence_top_eV": 0.25, "tensile_surface_stress_averaged_over_directions_N_per_m": -0.8, "outer_atoms_move_out_from_slab_middle_A": {"Ag": -0.69}}, "ground_state": {"method": "r²SCAN", "program": "dft", "energy_above_hull_meV_per_atom": 0, "magnetic_order": "none"}, "run_times": {"this_property": ["The learned potential PET-OMat, first guess at the structure, which DFT may not use (8 atoms): 9 s on 4 vCPUs (AMD EPYC).", "The learned potential PET-OMat, screening and relaxations of candidate slabs, 3 runs (at most 128 atoms): from 27 s (1 face) to 3.9 min (12 faces) on 16 vCPUs (Intel Xeon), summing to 6.3 min.", "r²SCAN relaxation in a fixed cell, 8 runs (cell with vacuum): from 19 s (48 atoms, 9 k-points, 2 steps) to 41 s (40 atoms, 8 k-points, 8 steps) on 16 vCPUs (AMD EPYC), summing to 3.8 min.", "r²SCAN single point, 11 runs: from 11 s (16 atoms, 48 k-points) to 70 s (32 atoms, 16 k-points, cell with vacuum) on 4 vCPUs (AMD EPYC), summing to 5.8 min.", "r²SCAN single point, 4 runs (cell with vacuum): from 16 s (40 atoms, 15 k-points) to 31 s (48 atoms, 10 k-points) on 16 vCPUs (AMD EPYC), summing to 96 s.", "r²SCAN single point with band energies, 4 runs (cell with vacuum): from 41 s (40 atoms, 15 k-points, bands at 21 k-points) to 70 s (48 atoms, 16 k-points, bands at 28 k-points) on 16 vCPUs (AMD EPYC), summing to 3.5 min.", "r²SCAN single point with band energies, 2 runs (8 atoms, bands at 1 k-point): 7 s (64 k-points) and 7 s (75 k-points) on 4 vCPUs (AMD EPYC).", "HSE06 single point (8 atoms, 64 k-points): 12 s on 16 vCPUs (AMD EPYC).", "HSE06 single point, 4 runs (cell with vacuum): from 5.1 min (32 atoms, 3 k-points) to 7.2 min (32 atoms, 9 k-points) on 16 vCPUs (AMD EPYC), summing to 26 min.", "Together these used 11 vCPU-hours.", "These runs were for 4 cuts of its faces together."]}}